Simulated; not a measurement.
{"formula": "Ba6BiSe4", "space_group": "Cmcm", "property": "surface energy and work function", "of": {"face": "(1 0 0)", "termination": "Ba6BiSe4, with Ba6BiSe4 at 2.39 Å beneath it as cut"}, "method": {"name": "r²SCAN+rVV10 on a slab", "program": "dft", "known_error": "In our r²SCAN tests on four faces of Fe and Ni, work functions were 0.25 to 1.0 eV too low, and Fe's mean surface energy matched measurement; other magnets' are untested."}, "notes": ["The slab was started in the crystal's magnetic order, and no other was tried at the face.", "The surface stress is rough: in our test on one face of a metal, it went from 0.8 to 1.9 N/m with the mesh and the thickness.", "The cut breaks 8.8 Ba–Se (3.28 to 3.33 Å) and 3.3 Ba–Bi (3.53 to 3.60 Å) bonds per nm², for the two new faces together.", "The slab is bare and stoichiometric. A learned potential (PET-OMat) chose its cut and starting positions, from which r²SCAN+rVV10 relaxed it. A reconstruction may have been missed, and no other thickness was tried.", "The values leave out spin–orbit coupling.", "The remaining notes are on the crystal's structure and ground state.", "r²SCAN+rVV10 can give a metal moments that are too large, or that the real one lacks, and can choose the wrong order."], "caution": "Some of these results are doubtful; see the notes after them.", "values": {"surface_energy_J_per_m2": 0.72, "work_function_eV": 2.29, "tensile_surface_stress_averaged_over_directions_N_per_m": 0.3, "outer_atoms_move_out_from_slab_middle_A": {"Ba": {"least": -0.24, "greatest": 0.75}, "Bi": -0.01, "Se": -0.15}}, "structure": {"cell": {"a": 4.77, "b": 15.32, "c": 23.694}, "sites": [["Ba", "4a", 0, 0, 0], ["Ba", "4c", 0, 0.1705, 0.25], ["Ba", "8f", 0, 0.2724, 0.5854], ["Ba", "8f", 0, 0.4559, 0.1643], ["Bi", "4c", 0, 0.8404, 0.25], ["Se", "8f", 0, 0.0926, 0.1227], ["Se", "8f", 0, 0.3621, 0.0412]], "relaxed_in": "r²SCAN+rVV10", "starting_structure": "a calculated one from the Alexandria database", "slab": {"atoms": 110, "thickness_A": 11.9, "surface_cell": {"a": 15.32, "b": 23.69, "gamma": 90.0}}}, "ground_state": {"method": "r²SCAN+rVV10", "program": "dft", "energy_above_hull_meV_per_atom": 32, "magnetic_order": "ferromagnetic", "kind_of_order_is_decided_in_this_method": false}, "notes_on_the_results": {"notes": ["Relaxing forms new Ba–Bi bonds of 3.53 Å in place of severed ones.", "It moves Ba atoms by up to 2.0 Å, so the values are of a face that has rearranged, and may no longer end as it was cut.", "Another cut of this face gives 0.8 J/m².", "The remaining notes are on the crystal's structure and ground state.", "The magnetic order is undecided, since a rougher run with opposed spins, which are slight within the atomic spheres, ended near or below parallel spins and wasn't followed up.", "The ground state's bands, in r²SCAN+rVV10, touch or overlap only slightly, and that functional can close a real gap.", "Spin–orbit coupling takes the ground state's density of states at the Fermi level from 0.12 to 0.09 per eV per atom."]}, "run_times": {"this_property": ["The learned potential PET-OMat, first guess at the structure, which DFT may not use (22 atoms): 9 s on 4 vCPUs (Intel Xeon).", "The learned potential PET-OMat, screening and relaxations of candidate slabs, 4 runs: from 12 s (at most 96 atoms) to 4.0 min (at most 96 atoms, 13 faces) on 16 vCPUs, summing to 7.9 min.", "r²SCAN+rVV10 relaxation in a fixed cell, 3 runs (spin-polarised, cell with vacuum, 5 steps): from 83 s (22 atoms, 64 k-points) to 6.8 min (44 atoms, 24 k-points) on 16 vCPUs, summing to 12 min.", "r²SCAN+rVV10 relaxation in a fixed cell, 2 runs (110 atoms, 6 k-points, spin-polarised, cell with vacuum): 9.4 min (6 steps) and 9.7 min (11 steps) on 32 vCPUs (Intel Xeon).", "r²SCAN+rVV10 single point, 7 runs (spin-polarised): from 91 s (22 atoms, 342 k-points) to 12 min (22 atoms, 336 k-points) on 16 vCPUs, summing to 35 min.", "r²SCAN+rVV10 single point, 2 runs (110 atoms, 12 k-points, spin-polarised, cell with vacuum): 4.7 to 9.3 min each on 32 vCPUs (Intel Xeon).", "Together these used 32 vCPU-hours.", "These runs were for 5 cuts of its faces together."]}}